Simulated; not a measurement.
{"formula": "UP2O7", "space_group": "Pna2_1", "property": "magnetic ground state among collinear orders", "method": {"name": "r²SCAN+U (U = 1 eV on uranium)", "program": "dft", "known_error": "On oxides and halides of Ce and uranium we have tested it on only two measured magnets, which are too few to give its error."}, "notes": ["The moments are spins alone, and a site's is that within a sphere whose radius is about 0.4 of its atom's shortest bond.", "A label such as U1 counts that element's sites, in the structure's order.", "The values with spin–orbit coupling rest on a further run, with no atom moved and the spins started along c. All the others leave it out. A small change in an actinide's spin doesn't show that the coupling matters little.", "The moments on uranium are the spins alone, without the orbital moment, which opposes the spin and is usually as large or larger. The real moments on uranium, and their order, may be quite different, or they may vanish.", "In our tests on UO₂, CeO₂ and CeF₃, the gap in r²SCAN+U was about 1 to 3 eV too narrow (against the measured gaps in Chen and Kaltsoyannis, J. Phys. Chem. C 126, 11426, 2022; Lukens et al., Chemical Science, 2023; and Itoh et al., Journal of Luminescence, 2009).", "With spin–orbit coupling a gap in r²SCAN+U is usually too narrow, so it needn't be nearer the real one than the gap without."], "caution": "Some of these results are doubtful; see the notes after them.", "values": {"magnetic_order": "antiferromagnetic", "kind_of_order_is_decided_in_this_method": false, "net_moment_μB_per_formula_unit": 0.0, "site_moments_μB": {"U1": [1.69, -1.69], "U2": [1.7, -1.7]}, "with_spin_orbit": {"sizes_of_spin_moments_μB": {"U": 1.6}}, "without_it_on_the_same_k_points": {"sizes_of_spin_moments_μB": {"U": 1.69}}, "list_of_orders": [{"order": "the ground state's order (spins opposed in all of the U1–U2 pairs at 4.16 Å, none of the U1–U1 pairs at 5.72 Å and none of the U1–U2 pairs at 5.73 Å)", "energy_meV_per_magnetic_atom": -0.2}, {"order": "spins opposed in all of the U1–U2 pairs at 4.16 Å, all of the U1–U1 pairs at 5.72 Å and all of the U1–U2 pairs at 5.73 Å", "energy_meV_per_magnetic_atom": -0.1}, {"order": "spins opposed in all of the U1–U2 pairs at 4.16 Å, half of the U1–U1 pairs at 5.72 Å and half of the U1–U2 pairs at 5.73 Å", "energy_meV_per_magnetic_atom": -0.1}, {"order": "parallel spins", "energy_meV_per_magnetic_atom": 0}]}, "structure": {"cell": {"a": 11.621, "b": 12.815, "c": 7.08}, "sites": [["U", "4a", 0.0251, 0.1737, 0.0002], ["U", "4a", 0.1373, 0.311, 0.5], ["P", "4a", 0.0474, 0.883, -0.0029], ["P", "4a", 0.1687, 0.5948, 0.0464], ["P", "4a", 0.1709, 0.5912, 0.4701], ["P", "4a", 0.2055, 0.3709, 0.9953], ["O", "4a", 0.007, 0.1751, 0.3246], ["O", "4a", 0.0178, 0.1647, 0.6693], ["O", "4a", 0.0245, 0.9993, -0.0185], ["O", "4a", 0.053, 0.6437, 0.0339], ["O", "4a", 0.0783, 0.6745, 0.467], ["O", "4a", 0.1279, 0.4882, 0.5459], ["O", "4a", 0.1396, 0.3322, 0.1696], ["O", "4a", 0.1611, 0.4853, 0.9452], ["O", "4a", 0.162, 0.3057, 0.8276], ["O", "4a", 0.1673, 0.8747, 0.5191], ["O", "4a", 0.2027, 0.5637, 0.2524], ["O", "4a", 0.1755, 0.8603, 0.0085], ["O", "4a", 0.2164, 0.1279, 0.0523], ["O", "4a", 0.2347, 0.1574, 0.4645]], "relaxed_in": "r²SCAN+U (U = 1 eV on uranium)", "starting_structure": "a measured one from the Crystallography Open Database"}, "ground_state": {"method": "r²SCAN+U", "program": "dft", "energy_above_hull_meV_per_atom": 0}, "notes_on_the_results": {"notes": ["By their coarse meshes of k-points, the list's energies can be several meV off.", "The lowest orders that were compared lie within 1 meV per magnetic atom of each other, so in this method the crystal would order only below about 10 K, if at all, unless other pairs of spins couple more strongly.", "The magnetic order is undecided, since the lowest states are too close to rank with confidence. One of them has a net moment of 0.5 μB per formula unit, and the values are for another. Spins are opposed in all of the U1–U2 pairs at 4.16 Å and in none of the U1–U1 pairs at 5.72 Å. The spins form alternating (100) layers, 1.6 to 2.6 Å apart.", "This is the lowest state found from 47 collinear starts. The list's distances and energies, per U, are from rougher runs with fewer k-points, on the structure relaxed from parallel spins. With the full k-points, and relaxed only where that promised a gain, this state lies 0.2 meV per U below parallel spins. Relaxing this order promised next to no gain, so its structure is the one to which the parallel start relaxed. In the rougher runs, an opposed order at −0.2 meV per U has a gap in r²SCAN+U that is 0.08 eV wider than parallel spins'. The list leaves out further states, from −0.1 up.", "The electrons with a U may settle in several states, and this is the lowest that a search found in this cell.", "The ground state's band edges weren't searched for again with spin–orbit coupling, so its gap with that may be too wide."]}}